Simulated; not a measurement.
{"formula": "Sc2AlB6", "space_group": "P6/mmm", "property": "Bader charges", "method": {"name": "r²SCAN, with Bader's analysis of the density", "program": "our DFT code", "known_error": "In our tests on over 100 crystals, our DFT code's and VASP's mean charges of an element differed by 0.01 e in the median, and by about 0.3 e at most, in perchlorates, where our DFT code's match a calculation with all the electrons."}, "notes": ["A Bader charge is not an oxidation state: in a salt it's usually smaller, and in an alloy it also counts how the atoms share the space.", "Our own script averages the atoms' charges, and gives any maximum of the density on a bond between two like atoms of a non-metal or metalloid to those atoms.", "Electrons between the atoms, as in an electride, count as an atom's unless the density has a maximum there."], "caution": "The crystal's structure or ground state is in some doubt; see the notes after the results.", "structure": {"cell": {"a": 5.351, "c": 3.43}, "sites": [["Sc", "2c", "1/3", "2/3", 0], ["Al", "1a", 0, 0, 0], ["B", "6k", 0.3324, 0, 0.5]], "relaxed_in": "r²SCAN", "starting_structure": "a calculated one from the Alexandria database"}, "values": {"mean_charges_e": {"Sc": 1.56, "Al": 2.26, "B": -0.9}, "mean_basin_volumes_Å3": {"Sc": 9.0, "Al": 4.9, "B": 10.4}}, "ground_state": {"method": "r²SCAN", "program": "our DFT code", "energy_above_hull_meV_per_atom": 62, "magnetic_order": "none"}, "notes_on_the_results": {"notes": ["The remaining notes are on the crystal's structure and ground state.", "The crystal lies 62 meV per atom above another structure of this formula, one from OQMD in space group Pbam."]}, "run_times": {"this_property": ["Our DFT code, r²SCAN single point with Bader charges (9 atoms, 1,215 k-points): 22 s on 4 vCPUs (Intel Xeon)."]}}